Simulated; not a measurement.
{"formula": "Y2FeCoGe2C", "space_group": "Cm", "property": "relaxed structure and formation energy", "method": {"name": "r²SCAN", "program": "dft", "known_error": "On magnetic metals in our tests, it missed measured formation enthalpies by 0.08 eV per atom and volumes by 2% on average."}, "notes": ["A learned potential took the relaxation's first steps, and DFT finished it. No distortion of lower symmetry was looked for, except any that an order of spins or orbitals brings, so the crystal may be unstable against one.", "The hull is built from a list of measured and predicted phases of these elements, in the same method. Most of those were relaxed by a learned potential and then loosely by DFT, which in a few left the potential's cell as it was.", "In our tests the cohesive energies of 22 transition metals missed by 0.4 eV per atom on average, and a compound carries its elements' errors in proportion.", "The states at the Fermi level are averaged over about 0.1 eV.", "A label such as Y1 counts that element's sites, in the structure's order.", "Our list of phases has no other structure of this formula, so none was compared.", "r²SCAN puts the magnetic metals Cr, Fe and Co too low in energy beside many of their compounds, so one that has been made can seem unstable, most of all where that element is among its competing phases. In our tests, the formation energies of CoSb, Co₂P, Zr₂Co, HfCo₂, FeGe, FeSi and Cr₃Si lay about 0.1 to 0.2 eV per atom above measured ones, but those of Pt's alloys with Cr or Fe (CrPt₃, FePt, FePt₃ and Fe₃Pt) lay about as far below.", "r²SCAN can give a metal moments that are too large, or that the real one lacks, and can choose the wrong order."], "caution": "Some of these results are doubtful; see the notes after them.", "values": {"formation_energy_eV_per_atom": -0.605, "energy_above_hull_meV_per_atom": 16, "cohesive_energy_eV_per_atom": 5.32, "band_gap_eV": 0.0, "states_at_fermi_level_per_eV_per_atom": 0.4, "unenhanced_sommerfeld_coefficient_mJ_per_K2_per_mol_of_atoms": 0.95, "density_g_per_cm3": 6.56, "volume_Å3_per_atom": 16.26, "magnetic_order": "antiferromagnetic", "kind_of_order_is_decided_in_this_method": true, "net_moment_μB_per_formula_unit": 0.0, "dimensions_of_bonding": 3, "is_polar": true, "nearest_neighbours_Å": {"Fe–C": 1.77, "Co–C": 1.78, "Co–Ge": 2.36, "Fe–Ge": 2.36, "Y–C": 2.59}, "neighbours": {"Y1 and Y2": "2 C at 2.59 Å (99 to 100° apart), 5 Ge at 3.00 to 3.10 Å, 3 Co at 3.03 to 3.32 Å, 3 Fe at 3.03 to 3.33 Å and 1 Y at 3.35 Å [1 more Ge at 3.58 to 3.60 Å]", "Fe": "1 C at 1.77 Å, 3 Ge (2 at 2.36 and 1 at 2.41 Å), 2 Co at 2.94 Å and 6 Y at 3.03 to 3.33 Å", "Co": "1 C at 1.78 Å, 3 Ge (2 at 2.36 and 1 at 2.42 Å), 2 Fe at 2.94 Å and 6 Y at 3.03 to 3.32 Å", "Ge1": "2 Co at 2.36 Å, 1 Fe at 2.41 Å, 1 Ge at 2.80 Å and 5 Y (1 at 3.00, 2 at 3.04 and 2 at 3.10 Å) [1 more Y at 3.58 Å]", "Ge2": "2 Fe at 2.36 Å, 1 Co at 2.42 Å, 1 Ge at 2.80 Å and 5 Y (1 at 3.02, 2 at 3.05 and 2 at 3.08 Å) [1 more Y at 3.60 Å]", "C": "1 Fe at 1.77 Å, 1 Co at 1.78 Å (Fe–C–Co 180°) and 4 Y at 2.59 Å [CFeCoY₄ octahedron, angles 81 to 100°]"}, "shortest_distances_of_other_pairs_Å": {"Fe–Fe": 3.95, "Co–Co": 3.95}, "lowest_mixture_of_other_formulas": [{"formula": "YGe", "space_group": "Cmcm", "share_of_atoms": 0.571, "formation_energy_eV_per_atom": -0.977, "structure_is_from": "the Materials Project"}, {"formula": "FeCo", "space_group": "Pm-3m", "share_of_atoms": 0.286, "formation_energy_eV_per_atom": -0.219, "structure_is_from": "the Materials Project"}, {"formula": "C", "share_of_atoms": 0.143}], "energy_above_that_mixture_meV_per_atom": 16}, "structure": {"cell": {"a": 10.774, "b": 3.948, "c": 6.852, "beta": 128.64}, "sites": [["Y", "2a", 0, 0, 0], ["Y", "2a", 0.1152, 0, 0.5817], ["Fe", "2a", 0.363, 0, 0.2042], ["Co", "2a", 0.7505, 0, 0.38], ["Ge", "2a", 0.3945, 0, 0.584], ["Ge", "2a", 0.7185, 0, 0.9972], ["C", "2a", 0.5565, 0, 0.2911]], "relaxed_in": "r²SCAN", "before_relaxation": {"source": "a calculated one from the Open Quantum Materials Database", "space_group": "Cm", "cell": {"a": 10.691, "b": 3.933, "c": 6.848, "beta": 128.16}, "sites": [["Y", "2a", 0, 0, 0], ["Y", "2a", 0.118, 0, 0.5817], ["Fe", "2a", 0.3658, 0, 0.2094], ["Co", "2a", 0.7528, 0, 0.3749], ["Ge", "2a", 0.3971, 0, 0.5855], ["Ge", "2a", 0.7219, 0, 0.9969], ["C", "2a", 0.5563, 0, 0.2881]]}}, "notes_on_the_results": {"notes": ["The formation energy is relative to hcp Y (ferromagnetic in r²SCAN, unlike the real metal; the moments lower it by about 40 meV per atom), ferromagnetic bcc Fe, ferromagnetic fcc Co (lower in r²SCAN than its usual form), diamond Ge and graphite.", "In its magnetic order, a distortion strains the crystal by up to 0.2% and shifts atoms by up to 0.02 Å, which is averaged out in the structure that is given."]}, "run_times": {"relaxation_and_ground_state": ["The learned potential PET-OMat, first guess at the structure, which DFT may not use (7 atoms): 6 s on 4 vCPUs (AMD EPYC).", "r²SCAN single point, 2 runs (7 atoms): 30 s (400 k-points, light settings) and 79 s (96 k-points, spin-polarised) on 4 vCPUs (Intel Xeon).", "r²SCAN single point, 28 runs (spin-polarised): from 30 s (7 atoms, 360 k-points, light settings) to 12 min (28 atoms, 240 k-points) on 16 vCPUs, summing to 57 min.", "r²SCAN relaxation, 5 runs (spin-polarised): from 5.6 min (7 atoms, 360 k-points, 8 steps) to 19 min (14 atoms, 196 k-points, 8 steps) on 16 vCPUs, summing to 71 min.", "r²SCAN single point with band energies (14 atoms, 480 k-points, bands at 484 k-points, spin-polarised): 9.8 min on 16 vCPUs (AMD EPYC).", "Together these used 37 vCPU-hours."]}}